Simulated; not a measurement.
{"formula": "Gd3GaO6", "space_group": "Cmc2_1", "property": "vacancy", "of": {"defect": "Gd vacancy", "site": ["Gd", "8b", 0.193, 0.3944, 0.0452], "charge": 0}, "method": {"name": "r²SCAN supercell, relaxed in a fixed cell", "program": "dft", "known_error": "In 25 pure metals the vacancy's energy was 0.3 eV from the measured one on average and up to 1.1 eV off, and five vacancies other than O's in compounds with a gap were 0.2 to 1.1 eV too low; no alloy or metallic compound was checked, and of magnetic compounds only two oxides, whose O vacancies were 0.3 and 0.9 eV too high."}, "notes": ["It is in an antiferromagnetic supercell of 80 atoms that repeats every 10.5 Å.", "In the compound the chemical potential of Gd is at most its element's, and wherever it is lower, the vacancy costs less by as much.", "Only the neutral defect was calculated, though in a crystal with a gap a charged one may cost less.", "An element's sites are numbered in the order in which the structure lists them.", "The remaining notes are on the crystal's structure and ground state.", "The gap in r²SCAN is typically 20 to 30% too narrow, by our tests.", "r²SCAN can choose the wrong magnetic order, or give one to a crystal that really has none."], "caution": "Some of these results are doubtful; see the notes after them.", "values": {"formation_energy_with_its_atom_put_in_its_element_eV": 12.9, "the_same_with_no_atom_moved_eV": 15.19, "element_as": "ferromagnetic hcp Gd (space group P6_3/mmc)", "change_of_net_moment_muB": 6.0}, "structure": {"cell": {"a": 8.985, "b": 11.263, "c": 5.477}, "sites": [["Gd", "4a", 0, 0.1032, 0], ["Gd", "8b", 0.193, 0.3944, 0.0452], ["Ga", "4a", 0, 0.3074, 0.5777], ["O", "4a", 0, 0.2845, 0.2456], ["O", "4a", 0, 0.4595, 0.7143], ["O", "8b", 0.1562, 0.2375, 0.7508], ["O", "8b", 0.16, 0.0152, 0.2741]], "relaxed_in": "r²SCAN", "starting_structure": "a measured one from the Crystallography Open Database"}, "ground_state": {"method": "r²SCAN", "program": "dft", "energy_above_hull_meV_per_atom": 0, "magnetic_order": "antiferromagnetic", "kind_of_order_is_decided_in_this_method": false}, "notes_on_the_results": {"notes": ["Of the sites that DFT relaxed, the cheapest is Gd2.", "Relaxing moves the nearest atoms: 7 O by between 0.61 Å inwards and 0.27 Å outwards. That counts only the distance from the site, and the whole move is up to 1.09 Å. The distances that shorten by 0.4 Å or more, to under 3.6 Å, are 1 O–O from 2.76 to 1.33 Å, 1 Gd–O from 4.63 to 3.55 Å, 1 Ga–O from 4.19 to 3.58 Å, 1 O–O from 3.94 to 3.32 Å and 1 O–O from 4.40 to 3.54 Å.", "The crystal's gap in r²SCAN is 4.14 eV, and the vacancy leaves 1.0 empty states in it, about 0.9 eV above the valence band. Its filled levels lie up to about 0.1 eV above the valence band.", "Many real oxides, nitrides and halides trap a hole on one or two anions beside a cation's vacancy, and a functional without exact exchange tends to spread it. So such a vacancy's empty levels may lie much deeper in the gap, and nothing here shows that it is a shallow acceptor.", "A learned potential (PET-OMat) gave DFT its first guesses. It also pushed the atoms around this vacancy to look for other minima, and the lowest that it reached in that way led DFT to the form that counts. Such a search can miss a still lower one. Four further starting structures for DFT, on one of the sites, had a new bond between two of the vacancy's anions. Those gave no clearly lower form. Also relaxed: Gd2 from a starting structure with bonded anions, 0.55 eV higher (its largest move is O's 1.51 Å and its shortest new contact is O–O at 1.34 Å); Gd2 from its first guess, 1.12 eV higher (its largest move is O's 0.26 Å); Gd2 from a starting structure with bonded anions, 1.60 eV higher (its largest move is O's 1.36 Å and its shortest new contact is O–O at 1.51 Å); Gd1, 1.71 eV higher; Gd2 from a starting structure with bonded anions, 2.29 eV higher.", "The remaining notes are on the crystal's structure and ground state.", "The magnetic order is undecided, since the lowest states are too close to rank with confidence."]}, "run_times": {"this_property": ["The learned potential PET-OMat, relaxations of a supercell with a vacancy (79 atoms, 2 defect positions): 93 s on 16 vCPUs (AMD EPYC).", "r²SCAN relaxation in a fixed cell, 8 runs (8 k-points, spin-polarised): from 81 s (80 atoms, 5 steps) to 4.9 min (79 atoms, 13 steps) on 16 vCPUs (AMD EPYC), summing to 26 min.", "r²SCAN single point, 6 runs (spin-polarised): from 24 s (20 atoms, 64 k-points) to 2.2 min (79 atoms, 16 k-points) on 16 vCPUs (AMD EPYC), summing to 8.8 min.", "r²SCAN single point (20 atoms, 32 k-points, spin-polarised): 38 s on 4 vCPUs (AMD EPYC).", "Together these used 9.8 vCPU-hours.", "Its runs, timed or not, include those on the perfect crystal, but not any shared ones behind its element's energy."]}}